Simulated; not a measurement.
{"formula": "Rb2NaInO3", "space_group": "Cmme", "property": "orbital make-up of the electronic states", "method": {"name": "r²SCAN, with Löwdin's projections of the states", "program": "our DFT code", "known_error": "In our tests on 61 crystals, our DFT code and VASP agreed within 0.05 eV on a centre and 1 point on a share nine times in ten, but another choice of orbitals often changes a share by 10 to 60% of itself, and typically moves a centre by 0.1 eV, or by 0.3 for an early metal's d and 0.7 for a metal's p."}, "notes": ["Our DFT code projects the states on free atoms' orbitals, made orthogonal by Löwdin's method, and our own script averages over energy, so counts and shares are approximate.", "A shell's centre is the mean energy of the middle 80% of its filled states, over all its element's atoms, and its marks are the means around their 10% and 90% points. Its count includes its share of the bonds, so a formally empty shell has one too.", "What a shell has below the lowest energy that is counted, as in the 2s bands of N, O and F, is left out, so its count can be short.", "Energies are from the valence-band top, and states are counted down to −12 eV, or −17 for Rb 4p and In 5s. A shell may have gaps between its marks, so its centre is a mean and needn't be a level. Weight in a distant band can pull a mark far out, and the centre too.", "The shares of the highest filled and the lowest empty state are means over any states that are degenerate with them. Those within 0.3 eV can differ, since a flatter band nearby can outweigh that state.", "These states are calculated without spin–orbit coupling, which would split In 5p and Rb 4p.", "The remaining notes are on the crystal's structure and ground state.", "The gap of an oxide of Zn, Cd, In or tetravalent Sn in r²SCAN is often half the real one."], "caution": "Some of these results are doubtful; see the notes after them.", "values": {"filled_shells": {"Rb 4p": {"electrons_per_atom": 5.9, "centre_eV": -10.12, "lower_mark_eV": -10.6, "upper_mark_eV": -9.8}, "In 5s": {"electrons_per_atom": 0.7, "centre_eV": -4.87, "lower_mark_eV": -14.2, "upper_mark_eV": -2.4}, "In 5p": {"electrons_per_atom": 0.9, "centre_eV": -1.93, "lower_mark_eV": -5.8, "upper_mark_eV": -0.9}, "O 2p": {"electrons_per_atom": 5.2, "centre_eV": -0.87, "lower_mark_eV": -2.7, "upper_mark_eV": -0.2}}, "shares_within_0.3_eV_of_the_valence_band_top_percent": {"O 2p": 95, "the rest": 5}, "shares_within_0.3_eV_of_the_conduction_band_bottom_percent": {"O 2p": 12, "In 5s": 11, "the rest": 76}, "shares_of_the_highest_filled_state_percent": {"O 2p": 95, "the rest": 5}, "shares_of_the_lowest_empty_state_percent": {"In 5s": 11, "O 2p": 9, "the rest": 81}}, "structure": {"cell": {"a": 6.645, "b": 11.575, "c": 7.056}, "sites": [["Rb", "4a", 0.25, 0, 0], ["Rb", "4g", 0, 0.25, 0.3381], ["Na", "4b", 0.25, 0, 0.5], ["In", "4g", 0, 0.25, 0.8213], ["O", "4e", 0.25, 0.25, 0], ["O", "8m", 0, 0.098, 0.6756]], "relaxed_in": "r²SCAN", "starting_structure": "a calculated one, made by putting other elements into a structure from the Materials Project or the Crystallography Open Database and relaxing it with the learned potential PET-OMat"}, "ground_state": {"method": "r²SCAN", "program": "our DFT code", "energy_above_hull_meV_per_atom": 26, "magnetic_order": "none"}, "notes_on_the_results": {"notes": ["The highest energy at which Rb 4p holds most of the states is −9.40 eV, and the next band begins 4.25 eV above that.", "The rest of the states lies in shells that aren't named, such as most elements' outer s, or in no orbital, as between the atoms. At the conduction-band bottom it is so large that the named shells are a poor description. Most metals' empty p shells aren't projected on, so their neighbours' counts and shares take in part of that weight."]}, "run_times": {"this_property": ["Our DFT code, r²SCAN single point with density of states (14 atoms, 100 k-points, 800-point k-mesh for the density of states): 16 s on 16 vCPUs (AMD EPYC)."]}}